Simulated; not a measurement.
{"film": "amorphous Ga–Zn oxide (Ga:Zn = 1:1)", "defect": "an oxygen vacancy", "method": "Plane-wave PAW DFT in VASP 6.6.1, with the potentials In_d, Ga_d_GW, Zn, O and H, at 450 eV, in a periodic amorphous cell of about 72 metal atoms, made self-consistent at the one k-point (¼, ¼, ¼). Each run begins with a rough one in PBEsol, which in a charged cell gives a BRMIX warning, as it starts from neutral atoms. Every run is a single point at a structure that r²SCAN relaxed in our DFT code, in a cell that a learned potential had quenched. A defect's structure is a minimum from a search about one site. It needn't be the lowest there, nor its charge the stable one. The cell has one defect for about 100 O, and a uniform background cancels any charge. Its O are matched to the perfect film's by the least movement, which also names any vacant site, and a distance from the defect is from the nearest of that site and its H. The O K edge is the absorption of X-rays by one O's 1s electron, in the dipole approximation, as the mean of three polarisations. The cell is made self-consistent, without spin, with a whole 1s electron or half of one taken from that O and from the cell, in the meta-GGA r²SCAN or LAK. With that density held, the empty levels are found at four special k-points. A line's energy is its level, plus the cost in total energy of the whole hole in the same functional, plus one constant for each method, which puts crystalline ZnO's highest peak at 537.6 eV, the median of seven published spectra, which span 1.1 eV. Lines are Gaussians, 1 eV wide at half height, and there are no vibrations or excitations of a second electron. Everything is for 528 to 548 eV. The edge is where the cross-section first reaches 0.25 Mb, the mean energy is weighted by it, and a peak is a maximum that stands out by 3% of the highest. An initial-state shift is the depth of r²SCAN's 1s level with no hole, less the mean in the perfect cell. For that, the levels of the half of the atoms that lie furthest from the defect are aligned with the perfect cell's. The O is the hydroxyl's, or at a vacancy the one within 4 Å whose level the vacancy changes most, up or down. It's compared with the O at the same site of the perfect film. A film's spectrum would be the mean over all its O. The initial-state shifts aren't corrected for the charged defect's periodic images or background. In, Ga and Zn count as bonded to O within 2.65, 2.35 and 2.5 Å, and to H within 2.45, 2.2 and 2.25, and H to O within 1.3.", "film's_making": "The film is modelled by 8 cubic, periodic and stoichiometric cells of 162 atoms, with no surface and no hydrogen of their own. A learned potential cooled each from a melt, at 10 K/ps from 1,900 to 700 K, at no pressure. r²SCAN relaxed the cells to zero pressure, though a cube keeps a shear stress of about 1 GPa, and aged them: it put a vacancy (neutral, and +2) or a proton at each O, or a hydride beside each metal atom, relaxed, undid that and relaxed again, and kept any form that was over 0.04 eV lower with no O–O or metal–metal bond. A wider search can still find lower ones. A sputtered or ALD film isn't made so, and its structure may differ.", "known_errors": "At three sites in r²SCAN with a whole hole, a 3×3×3 mesh in place of the four k-points changed the cross-section by 1% on average, and moved the edge and peaks by at most 0.1 eV, though a faint peak can come or go. No larger cell was tried, and no second code has repeated a spectrum.", "lab_check": "Six measured peaks of crystalline β-Ga₂O₃, In₂O₃ and Mg(OH)₂ were compared with our nearest ones. On the scale that we had fixed beforehand, from the highest peaks of ZnO and MgO, r²SCAN's with a whole hole were 1.0 eV off on average, or 30% of the peaks' spacing, which misses our bar of 15%. That matched different peaks of MgO, so after seeing the spectra we set the scale here on ZnO alone. On it the miss is 0.5 eV (15%) with a whole hole in either functional, which is no fresh test. Half a hole does as well on the oxides, but gives no separate first peak in the hydroxide. The heights weren't checked, and we found no measured spectrum of a film like these or of a defect.", "series": "O K edges: oxygen vacancies in amorphous Ga–Zn oxide (Ga:Zn = 1:1)", "cell": {"name": "cell 6, site 135", "atoms_with_no_defect": "Ga36 Zn36 O90", "side_Å": 12.66, "film's_density_g/cm³": 5.17}, "charge": "+2", "metals_about_the_vacant_site_in_the_perfect_film": "GaZn3", "atoms_within_4_Å_of_the_defect_or_described_below,_by_their_numbers_in_this_cell,_xyz_in_Å": "the vacant site: 0.00 0.00 0.00; Ga 24: 0.56 1.05 1.76; Zn 38: 0.32 -1.98 0.87; Zn 46: -1.79 1.11 -1.01; O 116: 0.02 -0.68 2.25; O 118: 1.32 2.01 0.37; Zn 68: 1.14 -0.26 -2.14; O 144: -0.68 0.38 -2.40; O 113: -0.84 2.08 2.28; O 72: 2.21 -2.27 0.84; O 91: -0.98 2.84 -1.42; O 95: 1.61 -2.20 -2.00; O 134: 2.79 0.54 -2.03; O 83: -3.27 -1.19 0.38; O 97: -0.74 -3.42 0.38; O 148: 2.21 0.92 2.60; O 122: -1.82 -2.31 -2.18; Zn 52: 0.56 3.59 -0.56; O 127: -3.27 1.81 -0.16; Ga 11: -0.58 2.19 -3.09; Ga 0: 3.09 2.15 1.09; Zn 43: -2.66 2.40 1.61; O 143: 3.88 0.50 0.73", "O": "atom 116", "is": "the most changed O within 4 Å", "neighbours_(and_how_many_O_each_metal_has)": "Ga at 1.88 Å (4 O), Ga at 1.91 Å (4 O), Zn at 1.91 Å (3 O)", "from_the_defect_Å": 2.35, "in_the_perfect_film": "Ga at 1.80 Å (4 O), Zn at 1.98 Å (4 O), Ga at 2.02 Å (5 O)", "moved_from_there_Å": 0.29, "initial-state_shift_in_r²SCAN_eV": 0.83, "of_which_the_change_from_the_perfect_film_eV": 1.35, "absorption_in_the_perfect_film": {"cross-section_in_Mb_at_every_0.5_eV_from_528_eV": {"r²SCAN, whole hole": "0.00 0.00 0.00 0.00 0.00 0.01 0.05 0.14 0.29 0.49 0.68 0.88 0.99 0.99 1.02 1.00 0.83 0.67 0.59 0.65 0.74 0.65 0.51 0.43 0.45 0.57 0.65 0.64 0.59 0.52 0.42 0.37 0.35 0.32 0.31 0.32 0.33 0.36 0.38 0.39 0.40", "r²SCAN, half a hole": "0.00 0.00 0.00 0.00 0.00 0.02 0.06 0.14 0.25 0.37 0.53 0.72 0.89 1.05 1.16 1.15 1.01 0.82 0.76 0.86 0.90 0.79 0.62 0.52 0.60 0.75 0.83 0.82 0.77 0.64 0.52 0.48 0.42 0.38 0.37 0.37 0.39 0.42 0.43 0.45 0.46", "LAK, whole hole": "0.00 0.00 0.00 0.00 0.00 0.01 0.06 0.15 0.30 0.48 0.67 0.86 0.94 0.96 1.02 1.01 0.82 0.66 0.60 0.64 0.70 0.61 0.48 0.40 0.43 0.55 0.62 0.61 0.56 0.50 0.42 0.37 0.35 0.32 0.31 0.31 0.33 0.34 0.37 0.38 0.38"}, "peaks_in_eV_(and_Mb)": {"r²SCAN, whole hole": "535.2 (1.02), 538.0 (0.74), 541.2 (0.66)", "r²SCAN, half a hole": "535.2 (1.18), 537.8 (0.90), 541.1 (0.83)", "LAK, whole hole": "535.2 (1.03), 538.0 (0.70), 541.1 (0.63)"}, "edge_eV": {"r²SCAN, whole hole": 531.89, "r²SCAN, half a hole": 532.02, "LAK, whole hole": 531.84}, "mean_energy_eV": {"r²SCAN, whole hole": 538.58, "r²SCAN, half a hole": 538.93, "LAK, whole hole": 538.54}}, "absorption_with_the_defect": {"cross-section_in_Mb_at_every_0.5_eV_from_528_eV": {"r²SCAN, whole hole": "0.00 0.00 0.00 0.00 0.00 0.01 0.07 0.18 0.23 0.55 0.91 1.00 0.97 0.94 0.89 0.77 0.77 0.78 0.69 0.61 0.56 0.60 0.63 0.57 0.47 0.39 0.36 0.41 0.52 0.59 0.56 0.49 0.43 0.39 0.38 0.39 0.39 0.41 0.43 0.41 0.41", "r²SCAN, half a hole": "0.00 0.00 0.00 0.00 0.00 0.01 0.09 0.18 0.26 0.42 0.63 0.81 0.95 1.08 1.08 1.04 1.03 0.95 0.83 0.72 0.69 0.76 0.77 0.68 0.57 0.47 0.45 0.54 0.66 0.70 0.66 0.58 0.51 0.47 0.46 0.44 0.45 0.48 0.48 0.48 0.48", "LAK, whole hole": "0.00 0.00 0.00 0.00 0.00 0.02 0.12 0.18 0.26 0.64 0.89 0.92 0.88 0.90 0.86 0.76 0.78 0.77 0.67 0.60 0.57 0.59 0.61 0.54 0.43 0.36 0.34 0.39 0.49 0.55 0.53 0.47 0.42 0.38 0.37 0.39 0.39 0.41 0.42 0.40 0.40"}, "peaks_in_eV_(and_Mb)": {"r²SCAN, whole hole": "533.5 (1.00), 538.9 (0.63), 542.6 (0.59)", "r²SCAN, half a hole": "534.7 (1.10), 538.8 (0.78), 542.5 (0.70)", "LAK, whole hole": "533.3 (0.92), 536.2 (0.79), 538.9 (0.61), 542.6 (0.55), 546.9 (0.42)"}, "edge_eV": {"r²SCAN, whole hole": 532.06, "r²SCAN, half a hole": 531.97, "LAK, whole hole": 531.98}, "mean_energy_eV": {"r²SCAN, whole hole": 538.69, "r²SCAN, half a hole": 538.97, "LAK, whole hole": 538.63}}, "change_from_the_perfect_film_eV": {"edge": {"r²SCAN, whole hole": 0.17, "r²SCAN, half a hole": -0.05, "LAK, whole hole": 0.14}, "mean energy": {"r²SCAN, whole hole": 0.11, "r²SCAN, half a hole": 0.04, "LAK, whole hole": 0.09}}, "run_times": ["r²SCAN ground state, with core levels and field gradients, in VASP, 2 runs (161 to 162 atoms): 529 to 610 s each on 16 vCPUs (AMD EPYC).", "r²SCAN single point with a core hole, and its absorption at that density, in VASP, 2 runs (161 to 162 atoms): 1,375 to 1,498 s each on 16 vCPUs (Intel Xeon).", "r²SCAN single point with half a core hole, and its absorption at that density, in VASP, 2 runs (161 to 162 atoms): 1,849 to 2,166 s each on 16 vCPUs (AMD EPYC).", "LAK single point with a core hole, and its absorption at that density, in VASP, 2 runs (161 to 162 atoms): 1,404 to 1,986 s each on 16 vCPUs (AMD EPYC, Intel Xeon).", "LAK ground state, with core levels and field gradients, in VASP, 2 runs (161 to 162 atoms): 487 to 571 s each on 16 vCPUs (Intel Xeon)."]}